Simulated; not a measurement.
{"formula": "Sr2CoSbO6", "space_group": "I4/mmm", "property": "effective masses", "method": {"name": "r²SCAN+U without spin–orbit coupling or phonons, as the bare bands' conductivity masses, averaged over each edge's carriers at 300 K", "program": "The DFT code and BoltzTraP2 26.3.1"}, "notes": ["A carrier's mass is the harmonic mean over directions.", "The distance to the next band is the least at one k-point, among the states within 0.1 eV of the edge.", "Spin–orbit coupling on its heavy atoms can change the masses markedly.", "The moments are held in their order, which a real crystal may have lost at 300 K. Another order, even of nearly the same energy, can halve or double a heavy mass.", "Values are capped at 50 mₑ. A heavier mass is only rough, and the interpolation's noise can make it far too light.", "These masses can depend strongly on the U, and with the same U two codes differed by a quarter in one of our tests. Real carriers in such a crystal may hop as small polarons, which are left out.", "The remaining notes are on the crystal's structure and ground state.", "In our tests on oxides, the gap in r²SCAN with a U missed measured ones by 0.5 eV on average, and was about as often too wide as too narrow.", "r²SCAN+U can choose the wrong magnetic order, or give one to a crystal that really has none.", "With a U, an order of the d orbitals can distort a crystal far more than it really does."], "caution": "Some of these results are doubtful; see the notes after them.", "structure": {"cell": {"a": 5.66, "c": 7.743}, "sites": [["Sr", "4d", 0, 0.5, 0.25], ["Co", "2a", 0, 0, 0], ["Sb", "2b", 0, 0, 0.5], ["O", "4e", 0, 0, 0.2435], ["O", "8h", 0.2551, 0.2551, 0]], "relaxed_in": "r²SCAN+U (U = 2.3 eV on Co)", "starting_structure": "a calculated one from the Open Quantum Materials Database"}, "values": {"electron_mass_mₑ": 9.5, "electron_masses_by_direction_mₑ": {"in the ab plane": 17, "along c": 5.0}, "electron_density_of_states_mass_mₑ": 10, "effective_density_of_conduction_states_at_300_K_per_cm3": 8.2e+20, "distance_to_the_next_conduction_band_of_its_spin_eV": 0.0, "hole_mass_mₑ": 1.1, "hole_masses_by_direction_mₑ": {"in the ab plane": 0.73, "along c": "over 50"}, "hole_density_of_states_mass_mₑ": 2.7, "effective_density_of_valence_states_at_300_K_per_cm3": 1.1e+20, "distance_to_the_next_valence_band_of_its_spin_eV": 0.0}, "ground_state": {"method": "r²SCAN+U", "program": "dft", "energy_above_hull_meV_per_atom": 12, "magnetic_order": "antiferromagnetic", "kind_of_order_is_decided_in_this_method": false}, "notes_on_the_results": {"notes": ["Holes: 0.73 mₑ in the ab plane and over 110 along c, with a harmonic mean of 1.10. Their density-of-states mass, with all bands and valleys, is 2.71 mₑ. At the edge's own wavevector, the next band of its spin lies 0.06 eV lower. Among the states within 0.1 eV of the edge, that vertical distance falls to zero.", "The gap of these bands, 1.57 eV, is well under HSE06's, 2.79, but HSE06 can overstate the gaps of such compounds, so either may be the nearer.", "The magnetic cell is twice as large as the crystal's primitive cell. That folds the bands, so the next band can be the same one, brought from another wavevector.", "The remaining notes are on the crystal's structure and ground state.", "The crystal's relaxation began in space group Fm-3m with 10 atoms in the primitive cell, and didn't keep that symmetry.", "Another structure of this formula, one from the Materials Project in space group C2/m, lies 7 meV per atom below the crystal."], "on_the_method": {"known_error": "We have no test on magnets or on bands as narrow as its electrons', whose masses depend strongly on the functional and the U, and whose real carriers often hop as small polarons."}}, "run_times": {"this_property": ["r²SCAN+U single point with band energies, 7 runs (20 atoms, 150 k-points, spin-polarised): from 11 s (bands at 10 k-points) to 46 s (bands at 320 k-points) on 16 vCPUs (AMD EPYC), summing to 2.8 min.", "BoltzTraP2, band interpolation and Boltzmann transport (20 atoms, 16 bands, 330 irreducible k-points): 19 s on 4 vCPUs (AMD EPYC).", "Together these used 46 vCPU-minutes."]}}